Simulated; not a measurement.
{"formula": "CsAcZnSe3", "space_group": "Cmcm", "property": "orbital make-up of the electronic states", "method": {"name": "r²SCAN+rVV10, with Löwdin's projections of the states", "program": "our DFT code", "known_error": "In our tests on 61 crystals, our DFT code and VASP agreed within 0.05 eV on a centre and 1 point on a share nine times in ten, but another choice of orbitals often changes a share by 10 to 60% of itself, and typically moves a centre by 0.1 eV, or by 0.3 for an early metal's d and 0.7 for a metal's p."}, "notes": ["Our DFT code projects the states on free atoms' orbitals, made orthogonal by Löwdin's method, and our own script averages over energy, so counts and shares are approximate.", "A shell's centre is the mean energy of the middle 80% of its filled states, over all its element's atoms, and its marks are the means around their 10% and 90% points. Its count includes its share of the bonds, so a formally empty shell has one too.", "In our tests against measurement (in arXiv:1505.05245 and arXiv:2007.11150), r²SCAN put the d states of Zn and Cd 1.6 to 3.2 eV too high.", "Energies are from the valence-band top, and states are counted down to −12 eV, or −17 for Cs 5p, Zn 3d, Ac 6d and Se 4p. A shell may have gaps between its marks, so its centre is a mean and needn't be a level. Weight in a distant band can pull a mark far out, and the centre too.", "The shares of the highest filled and the lowest empty state are means over any states that are degenerate with them. Those within 0.3 eV can differ, since a flatter band nearby can outweigh that state.", "The empty d shell of Cs isn't projected on, so the other atoms' shares take in part of that weight.", "The d shell of Ac is wide enough to take in part of the neighbours' states, so its weight in the filled states can be too high.", "The f shell of Ac is empty in the free atom, so its count is mixed in from other states, and its weight in the filled states depends much on the projection.", "These states are calculated without spin–orbit coupling, which would split Cs 5p and Se 4p.", "The remaining notes are on the crystal's structure and ground state.", "The gap in r²SCAN+rVV10 is typically 20 to 30% too narrow, by our tests.", "With spin–orbit coupling a gap in r²SCAN+rVV10 is usually too narrow, so it needn't be nearer the real one than the gap without."], "caution": "Some of these results are doubtful; see the notes after them.", "values": {"filled_shells": {"Cs 5p": {"electrons_per_atom": 6.0, "centre_eV": -7.54, "lower_mark_eV": -7.7, "upper_mark_eV": -7.4}, "Zn 3d": {"electrons_per_atom": 10.0, "centre_eV": -6.06, "lower_mark_eV": -6.1, "upper_mark_eV": -6.0}, "Ac 6d": {"electrons_per_atom": 1.9, "centre_eV": null, "lower_mark_eV": null, "upper_mark_eV": -0.8}, "Ac 5f": {"electrons_per_atom": 0.5, "centre_eV": -2.1, "lower_mark_eV": -10.3, "upper_mark_eV": -0.2}, "Se 4p": {"electrons_per_atom": 4.9, "centre_eV": -1.24, "lower_mark_eV": -3.3, "upper_mark_eV": -0.3}}, "shares_within_0.3_eV_of_the_valence_band_top_percent": {"Se 4p": 89, "Ac 5f": 5, "Zn 3d": 1, "Ac 6d": 1, "the rest": 4}, "shares_within_0.3_eV_of_the_conduction_band_bottom_percent": {"Ac 6d": 17, "Se 4p": 16, "Ac 5f": 1, "the rest": 66}, "shares_of_the_highest_filled_state_percent": {"Se 4p": 89, "Ac 5f": 8, "Zn 3d": 1, "the rest": 2}, "shares_of_the_lowest_empty_state_percent": {"Ac 6d": 14, "Se 4p": 11, "the rest": 74}}, "structure": {"cell": {"a": 4.421, "b": 15.554, "c": 11.828}, "sites": [["Cs", "4c", 0, 0.2611, 0.25], ["Zn", "4c", 0, 0.5443, 0.25], ["Ac", "4a", 0, 0, 0], ["Se", "4c", 0, 0.948, 0.25], ["Se", "8f", 0, 0.3735, 0.5753]], "relaxed_in": "r²SCAN+rVV10", "starting_structure": "a guess, made by putting other elements into another crystal's structure, and relaxing or resizing it with learned potentials"}, "ground_state": {"method": "r²SCAN+rVV10", "program": "our DFT code", "energy_above_hull_meV_per_atom": 22, "magnetic_order": "none"}, "notes_on_the_results": {"notes": ["Part of Ac 6d lies far down, among the s bands, which pull its lower mark down to −11.6 eV, and can pull its centre too, which comes out at −3.16 eV, so neither is given as a value.", "The highest energy at which Cs 5p holds most of the states is −7.34 eV, and the next band begins 1.15 eV above that.", "The rest of the states lies in shells that aren't named, such as most elements' outer s, or in no orbital, as between the atoms. At the conduction-band bottom it is so large that the named shells are a poor description. Most metals' empty p shells aren't projected on, so their neighbours' counts and shares take in part of that weight."]}, "run_times": {"this_property": ["Our DFT code, r²SCAN+rVV10 single point with density of states (12 atoms, 108 k-points, 845-point k-mesh for the density of states): 81 s on 16 vCPUs (Intel Xeon)."]}}